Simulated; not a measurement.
{"formula": "CdS", "space_group": "P6_3mc", "property": "point defect", "of": {"defect": "Cl on S's site", "site": ["S", "2a", 0, 0, 0.1252]}, "method": {"name": "r²SCAN+rVV10 supercell at one k-point, searched from several starting structures in PBEsol, corrected for its size, and set against HSE06's band edges", "program": "VASP 6.6.1, with our DFT code for the band edges and the permittivity, and pydefect 0.10.1 for the correction"}, "notes": ["Charges from +1 to −1 were calculated, in a supercell of 84 atoms whose images lie 11.0 Å apart. There, at one mean-value k-point, away from Γ, VASP relaxed 13 defect structures with PBEsol, and then, with r²SCAN+rVV10, the best at each charge that the defect held. A relaxation stops, often at its first step in the second functional, once it is predicted to gain under 4 meV more in the first or 8 meV in the second, and that gain is counted. One that runs out of steps may have up to 50 meV left. The size correction (after Kumagai and Oba) uses a static permittivity of 8.8 to 8.9 by axis. Of three sites it is on the one that is lowest at a charge of +1, by 0.01 and 0.02 eV in PBEsol. Its other charges were started only there, and on another site its levels may differ.", "Only the nearest neighbours are listed, so longer bonds may be left out.", "The remaining notes are on the crystal's structure and ground state.", "A crystal with this formula and space group has been made, but this one began from another, predicted structure, and needn't have the same arrangement of atoms.", "The gap in r²SCAN+rVV10 is typically 20 to 30% too narrow, by our tests."], "caution": "Some of these results are doubtful; see the notes after them.", "structure": {"cell": {"a": 4.139, "c": 20.245}, "sites": [["Cd", "2a", 0, 0, 0], ["Cd", "2b", "1/3", "2/3", 0.1665], ["Cd", "2b", "1/3", "2/3", 0.8332], ["S", "2a", 0, 0, 0.1252], ["S", "2b", "1/3", "2/3", 0.2917], ["S", "2b", "1/3", "2/3", 0.9584]], "relaxed_in": "r²SCAN+rVV10", "starting_structure": "a calculated one from the Alexandria database"}, "values": {"host_band_gap_eV": 2.17, "stable_charges": [1, 0], "transition_levels": [{"charges": "+1/0", "above_valence_band_eV": 2.14, "below_conduction_band_eV": 0.03, "kind": "shallow donor"}], "formation_energy_with_fermi_level_at_valence_band_top_eV": {"+1": -1.26, "0": 0.88}, "formation_energy_with_fermi_level_in_mid_gap_eV": -0.18, "growth_for_these_energies": {"favours_the_defect": "most", "chemical_potentials_from_elements_at_0_K_eV": {"Cl": -2.14, "S": -1.57}, "in_equilibrium_with": ["elemental Cd", "solid CdCl₂ from the Materials Project"]}}, "ground_state": {"method": "r²SCAN+rVV10", "program": "our DFT code", "energy_above_hull_meV_per_atom": 0, "magnetic_order": "none"}, "notes_on_the_results": {"notes": ["Aligned by the mean electrostatic potential, HSE06's valence-band top lies 0.37 eV below r²SCAN+rVV10's, and its conduction-band bottom 0.26 eV above r²SCAN+rVV10's, whose gap is 1.53 eV with the supercell's settings. Unless it is said below, a deep level stays put while those edges move, so its depth changes by that edge's shift.", "The level (+1/0) is shallow: no deeper state of its electron was found by a search that began in PBEsol, and a hydrogen-like model with a calculated band mass of 0.16 free-electron masses binds it by roughly 0.028 eV.", "At a charge of +1, it has 4 Cd at 2.75 to 2.77 Å, where S had 4 Cd at 2.53 Å.", "At a charge of −1 the extra electrons spread widely from each of the search's usual starting structures that settled in PBEsol, whose conduction band lies too low. So four distorted starting structures were relaxed again at a k-point where that band lies 0.60 eV higher. The lowest structure that kept those electrons localised was relaxed in r²SCAN+rVV10 at the usual k-point, and kept them there too.", "With the Fermi level at the valence-band top, the formation energy is 3.96 eV at a charge of −1. By these runs that charge is never stable, and in a larger cell the defect may not keep it.", "Cl₂ is taken as no richer than at 1000 K and 1 bar, and all else is at 0 K. With the Fermi level less than 1.26 eV above the valence-band top its energy is below zero, so it would form until it had pushed the Fermi level back."], "on_the_method": {"known_error": "Twenty donors' levels were 0.15 eV from measured ones on average, but the seven deeper than 0.1 eV were 0.4 off and the worst 1.4; formation energies were 0.5 eV off for Schottky and Frenkel pairs, nearly all in halides, and a like calculation of neutral oxygen vacancies was 0.8 eV off."}}, "run_times": {"this_property": ["Our DFT code, r²SCAN single point, 2 runs (12 atoms): 14 s (72 k-points) and 17 s (162 k-points) on 4 vCPUs (Intel Xeon).", "Our DFT code, r²SCAN single point with band energies, 2 runs (12 atoms, 72 k-points): 14 s (bands at 3 k-points) and 25 s (bands at 32 k-points) on 4 vCPUs (Intel Xeon).", "Our DFT code, HSE06 single point (12 atoms, 72 k-points): 48 s on 16 vCPUs (AMD EPYC).", "Our DFT code, r²SCAN single point with band energies (12 atoms, 98 k-points, bands at 4 k-points): 17 s on 4 vCPUs (AMD EPYC).", "Our DFT code, r²SCAN DFPT Γ-point phonons, permittivity and Born charges with their ground state (12 atoms, 98 k-points, 200-point k-mesh for the density and further k-points of its own for the field's response): 59 s on 16 vCPUs (AMD EPYC).", "pydefect, finite-size charge corrections, 13 runs: 2 to 3 s each on 4 vCPUs (AMD EPYC), summing to 30 s.", "Its runs, timed or not, include those on the perfect crystal, and any on an element, but not those behind its hull of competing phases."]}}